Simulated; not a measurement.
{"formula": "Sr2Pt3CuGa4", "space_group": "P-4m2", "property": "optical response and colour of a metal", "method": {"name": "r²SCAN", "program": "dft", "known_error": "In our tests on 21 metals, its reflectance near 633 nm missed the measured one by 4 percentage points in the median, but by 19 to 28 in copper, TiN and AuAl₂, and in an earlier test by 38 in VN."}, "notes": ["The spectrum is that of independent particles, without local fields or spin–orbit coupling. The free electrons' damping isn't calculated, but taken as 0.1 eV. The transitions between bands are smeared by 0.1 eV, and their lifetimes, which would smooth peaks and dips, are left out.", "A reflectance is a flat surface's at normal incidence, and the colour is that of its mirror reflection in daylight. They and ε are means over polarisations. The film is free-standing and has that mean ε, and the sunlight is AM1.5G. The sphere is far smaller than the wavelength, and a value for a range is a mean over photon energy.", "The lowest plasmon is taken as the first energy at which ε₁ rises through zero with an ε₂ under 2, or under 5 if that zero is sharp. The strongest peak of energy loss can lie far higher. Over 8 eV ε₁ often grazes zero, so the plasmon can be many eV wide, and another zero could have counted. Its energy hasn't been tested against measurement."], "structure": {"cell": {"a": 4.393, "c": 10.156}, "sites": [["Sr", "2g", 0, 0.5, 0.2461], ["Pt", "1a", 0, 0, 0], ["Pt", "2g", 0, 0.5, 0.63], ["Cu", "1b", 0.5, 0.5, 0], ["Ga", "1c", 0.5, 0.5, 0.5], ["Ga", "1d", 0, 0, 0.5], ["Ga", "2g", 0, 0.5, 0.8805]], "relaxed_in": "r²SCAN", "starting_structure": "a calculated one from the Alexandria database"}, "values": {"unscreened_plasma_energy_of_free_electrons_eV": 4.71, "least_unscreened_plasma_energy_over_polarisations_eV": 3.36, "polarisation_of_plasmon_and_onset": "across c", "lowest_plasmon_eV": 12.6, "interband_onset_eV": null, "reflectance_percent": {"450 nm": 60, "550 nm": 61, "633 nm": 65, "650 nm": 66}, "permittivity_at_633_nm": {"ε1": -10, "ε2": 14}, "interband_ε2": {"0.5 eV": 81, "0.75 eV": 61, "1 eV": 37, "1.25 eV": 28, "1.5 eV": 20, "2 eV": 13, "3 eV": 6.2, "5 eV": 5.0}, "plasmonic_quality_−ε1/ε2_at_633_nm": 0.72, "colour_CIELAB": {"L*": 83, "a*": 1, "b*": 3, "C*": 3}, "sunlight_absorbed_by_an_opaque_piece_percent": 32, "daylight_through_a_10_nm_film_percent": 32, "width_of_hyperbolic_range_eV": 0.0, "absorption_of_a_small_sphere_in_water_um2_per_um3": {"400 to 700 nm": 27, "700 to 1350 nm": 4.7}, "mean_interband_ε2_from_800_to_2500_nm": 43}, "ground_state": {"method": "r²SCAN", "program": "dft", "energy_above_hull_meV_per_atom": 3, "magnetic_order": "none"}, "notes_on_the_results": {"notes": ["The free electrons' plasma energy is 4.71 eV (5.3 across c and 3.4 along c). The plasmon is given for light polarised across c, where the crystal conducts best. That polarisation's ε₁ first rises through zero at 4.57 eV, but with an ε₂ of 4.1 that is too damped to count as a plasmon. With such a loss a zero counts only if its width is under a fifth of its energy, and this one's width is 2.53 eV. The lowest zero that is sharp, or has little loss, is the plasmon at 12.60 eV.", "Up to 8 eV, the mean ε₂ of the transitions between bands has a local peak of 6.2 at 5.4 eV. For light polarised across c, the ε₂ of the transitions between bands is already over 1 at 0.3 eV, the lowest energy that is looked at, so no onset is given. A clear window, in which it stays under 1 just above the plasmon, is looked for only where the plasmon lies under 5 eV.", "At 633 nm, depending on the polarisation, it reflects 63% across c and 71% along c, a contrast of 9 points by the unrounded values.", "Between 0.5 and 5 eV, a small sphere of it in water absorbs with its most prominent peak at 4.13 eV, where its cross-section for each volume is 78 μm² per μm³ and ε is −1.7 + 4.6i for the polarisation that absorbs most. The sphere's plasmon needs ε₁ near −3.5 and a small ε₂.", "From 5.97 eV to 7.28 eV, ε₁ is negative for one polarisation and positive for another, and that is the widest of several such stretches. But to count as hyperbolic it has to be larger in size than ε₂ in both, and no such range is 0.05 eV wide. Within that stretch it comes nearest at 6.24 eV, where ε is 0.37 + 4.4i across c and −0.93 + 3.8i along c."]}, "run_times": {"this_property": ["r²SCAN single point with independent-particle optics (10 atoms, 294 k-points, 147-point k-mesh for the optics, 159 bands, k·p interpolation between the k-points): 2.4 min on 4 vCPUs (AMD EPYC)."]}}